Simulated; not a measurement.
{"formula": "CuInW2O8", "space_group": "C2/c", "property": "elastic stiffness", "method": {"name": "r²SCAN, from the stresses under strains of about 1% with the atoms relaxed, at 0 K", "program": "dft", "known_error": "In our tests of r²SCAN on semiconductors and insulators without moments, the bulk modulus was typically 6% from the measured one (167 crystals), and the shear modulus 4%, mostly too high (57)."}, "notes": ["The constants are the independent ones, in Voigt's notation, with x along a and y in the plane of a and b.", "The first three moduli are a polycrystal's, as Hill's means of Reuss's and Voigt's bounds, and they give the sound speeds and the Debye temperature. The hydrostatic bulk modulus is a single crystal's, in the limit of zero pressure. The minimum conductivity is Cahill's estimate of what vibrations alone would carry in the same solid fully disordered, at high temperature, and isn't the crystal's.", "An elastically stable crystal can still have unstable vibrations.", "The values leave out spin–orbit coupling.", "The remaining notes are on the crystal's structure and ground state.", "r²SCAN puts Cu's and Ag's filled d levels too high, so such a compound's gap is typically 0.8 to 1.5 eV too narrow, and can close."], "values": {"bulk_modulus_GPa": 137, "shear_modulus_GPa": 52.8, "young_modulus_GPa": 140, "poisson_ratio": 0.33, "elastically_stable": true, "elastic_constants_GPa": {"C11": 204, "C12": 91.5, "C13": 114, "C22": 169, "C23": 104, "C33": 276, "C44": 65.7, "C55": 60.7, "C66": 35.4, "C15": 9.2, "C25": 2.7, "C35": 12.4, "C46": -7.7}, "density_g_per_cm3": 8.06, "hydrostatic_bulk_modulus_GPa": 132, "bulk_modulus_bounds_GPa": [132, 141], "shear_modulus_bounds_GPa": [50.7, 55.0], "universal_anisotropy_index": 0.49, "bulk_over_shear_modulus": 2.58, "young_moduli_along_x_y_z_GPa": [138, 115, 190], "linear_compressibilities_along_x_y_z_per_TPa": [2.58, 3.82, 1.16], "longitudinal_sound_speed_km_per_s": 5.07, "transverse_sound_speed_km_per_s": 2.56, "mean_sound_speed_km_per_s": 2.87, "debye_temperature_K": 378, "minimum_lattice_thermal_conductivity_W_per_m_K": 1.1}, "structure": {"cell": {"a": 9.583, "b": 11.667, "c": 4.97, "beta": 91.46}, "sites": [["Cu", "4e", 0, 0.1554, 0.25], ["In", "4e", 0, 0.6619, 0.25], ["W", "8f", 0.2412, 0.0883, 0.7474], ["O", "8f", 0.1187, 0.1877, 0.5963], ["O", "8f", 0.1292, 0.3178, 0.1024], ["O", "8f", 0.1454, 0.4474, 0.5618], ["O", "8f", 0.1419, 0.0502, 0.0563]], "relaxed_in": "r²SCAN", "starting_structure": "a measured one from the Crystallography Open Database"}, "ground_state": {"method": "r²SCAN", "program": "dft", "energy_above_hull_meV_per_atom": 0, "magnetic_order": "none"}, "run_times": {"this_property": ["r²SCAN relaxation in a fixed cell for the elastic constants, 9 runs (24 atoms, 216 k-points): from 36 s (3 steps) to 2.5 min (6 steps) on 16 vCPUs, summing to 13 min.", "r²SCAN single point for the elastic constants (24 atoms, 216 k-points): 20 s on 16 vCPUs (AMD EPYC).", "Together these used 3.4 vCPU-hours."]}}